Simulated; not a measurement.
{"formula": "Y3ScRu8", "space_group": "R3m", "property": "relaxed structure and formation energy", "method": {"name": "r²SCAN", "program": "dft", "known_error": "On alloys and other crystals with few anions or none in our tests, it missed measured formation enthalpies by 0.05 eV per atom and volumes by 1.5% on average. Its competing phases and elements may have used any of our builds. Put on one zero, their energies agreed within 0.13 meV per atom in nine of ten, but about one magnetic run in fifty ended in another state."}, "notes": ["A learned potential took the relaxation's first steps, and DFT finished it. No distortion of lower symmetry was looked for, except any that an order of spins or orbitals brings, so the crystal may be unstable against one.", "The hull is built from a list of measured and predicted phases of these elements, in the same method. Most of those were relaxed by a learned potential and then loosely by DFT, which in a few left the potential's cell as it was.", "In our tests the cohesive energies of 22 transition metals missed by 0.4 eV per atom on average, and a compound carries its elements' errors in proportion.", "The states at the Fermi level are averaged over about 0.1 eV.", "A label such as Y1 counts that element's sites, in the structure's order.", "The formation energy is relative to hcp Y (ferromagnetic in r²SCAN, unlike the real metal; the moments lower that metal by about 40 meV per Y atom), hcp Sc (ferromagnetic in r²SCAN, unlike the real metal; the moments lower that metal by about 40 meV per Sc atom) and hcp Ru.", "Our list of phases has no other structure of this formula, so none was compared."], "caution": "Some of these results are doubtful; see the notes after them.", "structure": {"cell": {"a": 5.275, "c": 25.841}, "sites": [["Y", "3a", 0, 0, 0], ["Y", "3a", 0, 0, 0.1258], ["Y", "3a", 0, 0, 0.5014], ["Sc", "3a", 0, 0, 0.6254], ["Ru", "3a", 0, 0, 0.3137], ["Ru", "3a", 0, 0, 0.8139], ["Ru", "9b", 0.1657, 0.8343, 0.8983], ["Ru", "9b", 0.1695, 0.8305, 0.3948]], "relaxed_in": "r²SCAN", "before_relaxation": {"source": "a calculated one from the Alexandria database", "space_group": "R3m", "cell": {"a": 5.296, "c": 26.117}, "sites": [["Y", "3a", 0, 0, 0], ["Y", "3a", 0, 0, 0.1258], ["Y", "3a", 0, 0, 0.5019], ["Sc", "3a", 0, 0, 0.6257], ["Ru", "3a", 0, 0, 0.3119], ["Ru", "3a", 0, 0, 0.8123], ["Ru", "9b", 0.1646, 0.8354, 0.8979], ["Ru", "9b", 0.1675, 0.8325, 0.3949]]}}, "values": {"formation_energy_eV_per_atom": -0.299, "energy_above_hull_meV_per_atom": 37, "cohesive_energy_eV_per_atom": 5.86, "band_gap_eV": 0.0, "states_at_fermi_level_per_eV_per_atom": 0.86, "unenhanced_sommerfeld_coefficient_mJ_per_K2_per_mol_of_atoms": 2.03, "density_g_per_cm3": 8.96, "volume_Å3_per_atom": 17.3, "magnetic_order": "ferromagnetic", "kind_of_order_is_decided_in_this_method": false, "net_moment_μB_per_formula_unit": 1.43, "dimensions_of_bonding": 3, "is_polar": true, "nearest_neighbours_Å": {"Ru–Ru": 2.59, "Y–Ru": 3.03, "Sc–Ru": 3.05}, "neighbours": {"Y1": "12 Ru (3 at 3.03, 6 at 3.08 and 3 at 3.09 Å), 3 Sc at 3.23 Å and 1 Y at 3.25 Å", "Y2": "12 Ru (3 at 3.10, 6 at 3.12 and 3 at 3.13 Å) and 4 Y (3 at 3.24 and 1 at 3.25 Å)", "Y3": "12 Ru (3 at 3.09, 6 at 3.11 and 3 at 3.16 Å), 1 Sc at 3.20 Å and 3 Y at 3.24 Å", "Sc": "12 Ru (3 at 3.05, 6 at 3.07 and 3 at 3.10 Å) and 4 Y (1 at 3.20 and 3 at 3.23 Å)", "Ru1": "6 Ru (3 at 2.61 and 3 at 2.62 Å), 3 Y at 3.09 Å and 3 Sc at 3.10 Å [icosahedron]", "Ru2": "6 Ru (3 at 2.65 and 3 at 2.67 Å) and 6 Y (3 at 3.09 and 3 at 3.10 Å) [icosahedron]", "Ru3": "6 Ru (3 at 2.62 and 3 at 2.65 Å), 4 Y (1 at 3.03, 2 at 3.11 and 1 at 3.13 Å) and 2 Sc at 3.07 Å [icosahedron]", "Ru4": "6 Ru at 2.59 to 2.68 Å, 1 Sc at 3.05 Å and 5 Y (2 at 3.08, 2 at 3.12 and 1 at 3.16 Å) [icosahedron]"}, "lowest_mixture_of_other_formulas": [{"formula": "YRu2", "space_group": "P6_3/mmc", "share_of_atoms": 0.75, "formation_energy_eV_per_atom": -0.314, "structure_is_from": "the Materials Project"}, {"formula": "ScRu2", "space_group": "P6_3/mmc", "share_of_atoms": 0.25, "formation_energy_eV_per_atom": -0.404, "structure_is_from": "the Materials Project"}], "energy_above_that_mixture_meV_per_atom": 37}, "notes_on_the_results": {"notes": ["The magnetic order is undecided, since the lowest states are too close to rank with confidence. DFT often gives a metal weak moments that the real one lacks, so this one's may not be real."]}, "run_times": {"relaxation_and_ground_state": ["The learned potential PET-MAD, first guess at the structure, which DFT may not use (12 atoms): 18 s on 4 vCPUs (AMD EPYC).", "r²SCAN single point, 11 runs (12 atoms): from 13 s (196 k-points, light settings) to 56 s (196 k-points, spin-polarised, light settings) on 4 vCPUs (AMD EPYC), summing to 6.5 min.", "r²SCAN single point, 2 runs (12 atoms, spin-polarised): 22 s (500 k-points) and 86 s (196 k-points, light settings) on 16 vCPUs (AMD EPYC).", "r²SCAN relaxation (12 atoms, 196 k-points, spin-polarised, 5 steps): 25 s on 16 vCPUs (AMD EPYC).", "r²SCAN single point with band energies (12 atoms, 500 k-points, bands at 150 k-points, spin-polarised): 40 s on 16 vCPUs (AMD EPYC).", "Together these used 73 vCPU-minutes."]}}